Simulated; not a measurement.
{"formula": "Ca3Mg9Pd2", "space_group": "Immm", "property": "optical response and colour of a metal", "method": {"name": "r²SCAN", "program": "dft", "known_error": "In our tests on 21 metals, its reflectance near 633 nm missed the measured one by 4 percentage points in the median, but by 19 to 28 in copper, TiN and AuAl₂, and in an earlier test by 38 in VN."}, "notes": ["The spectrum is that of independent particles, without local fields or spin–orbit coupling. The free electrons' damping isn't calculated, but taken as 0.1 eV. The transitions between bands are smeared by 0.1 eV, and their lifetimes, which would smooth peaks and dips, are left out.", "A reflectance is a flat surface's at normal incidence, and the colour is that of its mirror reflection in daylight. They and ε are means over polarisations. The film is free-standing and has that mean ε, and the sunlight is AM1.5G. The sphere is far smaller than the wavelength, and a value for a range is a mean over photon energy.", "The lowest plasmon is taken as the first energy at which ε₁ rises through zero with an ε₂ under 2, or under 5 if that zero is sharp. The strongest peak of energy loss can lie far higher. Over 8 eV ε₁ often grazes zero, so the plasmon can be many eV wide, and another zero could have counted. Its energy hasn't been tested against measurement."], "structure": {"cell": {"a": 4.908, "b": 11.147, "c": 12.377}, "sites": [["Ca", "2a", 0, 0, 0], ["Ca", "4i", 0, 0, 0.3052], ["Mg", "2d", 0.5, 0, 0.5], ["Mg", "8l", 0, 0.2822, 0.1258], ["Mg", "8l", 0, 0.3598, 0.3688], ["Pd", "4h", 0, 0.1624, 0.5]], "relaxed_in": "r²SCAN", "starting_structure": "a calculated one from the Alexandria database"}, "values": {"unscreened_plasma_energy_of_free_electrons_eV": 4.94, "least_unscreened_plasma_energy_over_polarisations_eV": 4.87, "polarisation_of_plasmon_and_onset": "none, as they are those of the mean ε", "lowest_plasmon_eV": 10.47, "interband_onset_eV": null, "reflectance_percent": {"450 nm": 69, "550 nm": 78, "633 nm": 81, "650 nm": 82}, "permittivity_at_633_nm": {"ε1": -14, "ε2": 6.7}, "interband_ε2": {"0.5 eV": 108, "0.75 eV": 50, "1 eV": 28, "1.25 eV": 18, "1.5 eV": 12, "2 eV": 6.2, "3 eV": 4.1, "5 eV": 2.7}, "plasmonic_quality_−ε1/ε2_at_633_nm": 2.1, "colour_CIELAB": {"L*": 91, "a*": 0, "b*": 7, "C*": 7}, "sunlight_absorbed_by_an_opaque_piece_percent": 19, "daylight_through_a_10_nm_film_percent": 45, "width_of_hyperbolic_range_eV": 0.0, "absorption_of_a_small_sphere_in_water_um2_per_um3": {"400 to 700 nm": 32, "700 to 1350 nm": 2.5}, "mean_interband_ε2_from_800_to_2500_nm": 36}, "ground_state": {"method": "r²SCAN", "program": "dft", "energy_above_hull_meV_per_atom": 107, "magnetic_order": "none"}, "notes_on_the_results": {"notes": ["The free electrons' plasma energy is 4.94 eV (5.1 along a, 4.9 along b and 4.9 along c). With the transitions between bands, the lowest plasmon lies at 10.47 eV, where the mean ε₁ rises through zero and ε₂, with the free electrons' part, is 0.40.", "The mean ε₂ of the transitions between bands is already over 1 at 0.3 eV, the lowest energy that is looked at, so no onset is given. A clear window, in which it stays under 1 just above the plasmon, is looked for only where the plasmon lies under 5 eV.", "At 633 nm, by axis, ε is −11 + 7.4i along a, −16 + 6.9i along b and −16 + 5.8i along c. Depending on the polarisation, it reflects 74% along a, 83% along b and 86% along c, a contrast of 11 points by the unrounded values.", "The absorption of a small sphere of it in water has no strong, clear peak between 0.5 and 5 eV, but rises to 147 μm² per μm³ by 5 eV. The sphere's plasmon needs ε₁ near −3.5 and a small ε₂."]}, "run_times": {"this_property": ["r²SCAN single point with independent-particle optics (14 atoms, 192 k-points, 200 bands, k·p interpolation between the k-points): 7.7 min on 4 vCPUs (Intel Xeon)."]}}